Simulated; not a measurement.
{"formula": "Ca4GeN4", "space_group": "P2_1/c", "property": "Seebeck coefficient against doping and temperature", "of": {"carriers": "holes"}, "method": {"name": "Boltzmann equation at a constant relaxation time, on r²SCAN's bands with spin–orbit coupling", "program": "The DFT code and BoltzTraP2 26.3.1", "known_error": "In our only tests with gaps over 1 eV in r²SCAN, on three oxides and TiCoSb, whose gaps reach 2.2 eV, it fell short of all 14 measured coefficients, typically by a third. Our checks add no k-points between the lines that a note describes, so a value can occasionally be off by several times what they show, above all where many bands cross near an edge, as in a supercell."}, "notes": ["Each mass is that of one parabolic band with as many holes and the same conductivity or Seebeck coefficient.", "The values without an axis are for grains of all orientations side by side. In so low a symmetry the axes are the conductivity's principal ones, which are found anew at each doping and temperature.", "While one sign of carrier conducts, the coefficient depends on how the relaxation time changes with energy, and not on its length. The second set of values has scattering in proportion to the density of states, which in doped crystals missed measurements by more, nearly always falling short, and sometimes had the wrong sign.", "Doping only moves the Fermi level in the static crystal's bands, which is crude at 10²¹ per cm³. Phonon drag and polarons are left out, and whether the crystal can be so doped or so heated isn't calculated.", "The remaining notes are on the crystal's structure and ground state.", "The gap in r²SCAN is typically 20 to 30% too narrow, by our tests."], "caution": "Some of these results are doubtful; see the notes after them.", "values": {"net_doping_per_cm3": [1e+18, 1e+19, 1e+20, 1e+21], "seebeck_coefficient_microvolt_per_K": {"300 K": [679, 481, 289, 122], "600 K": [779, 581, 383, 192], "900 K": [828, 630, 432, 237]}, "seebeck_coefficient_with_scattering_by_density_of_states_microvolt_per_K": {"300 K": [589, 391, 198, 36], "600 K": [704, 506, 308, 121], "900 K": [754, 568, 371, 178]}, "seebeck_coefficient_by_axis_microvolt_per_K": {"best conducting": {"300 K": [660, 462, 271, 104], "600 K": [780, 582, 385, 199], "900 K": [835, 637, 439, 246]}, "second": {"300 K": [665, 467, 272, 117], "600 K": [763, 564, 367, 176], "900 K": [812, 614, 416, 221]}, "third": {"300 K": [760, 562, 363, 151], "600 K": [801, 602, 404, 204], "900 K": [837, 639, 441, 243]}}, "conductivity_over_relaxation_time_1e18_per_ohm_m_s": {"300 K": [0.0064, 0.064, 0.6, 4.3], "600 K": [0.0031, 0.031, 0.3, 2.6], "900 K": [0.002, 0.02, 0.2, 1.8]}, "conductivity_over_relaxation_time_by_axis_1e18_per_ohm_m_s": {"best conducting": {"300 K": [0.008, 0.08, 0.74, 4.8], "600 K": [0.0036, 0.036, 0.35, 3.0], "900 K": [0.0024, 0.024, 0.24, 2.2]}, "second": {"300 K": [0.0079, 0.078, 0.74, 4.6], "600 K": [0.0033, 0.033, 0.32, 2.7], "900 K": [0.002, 0.02, 0.2, 1.8]}, "third": {"300 K": [0.0033, 0.033, 0.34, 3.5], "600 K": [0.0023, 0.023, 0.23, 2.1], "900 K": [0.0016, 0.016, 0.16, 1.5]}}, "undoped_seebeck_coefficient_microvolt_per_K": {"900 K": -967}, "undoped_seebeck_coefficient_with_scattering_by_density_of_states_microvolt_per_K": {"900 K": -987}, "undoped_seebeck_coefficient_by_axis_microvolt_per_K": {"best conducting": {"900 K": -988}, "second": {"900 K": -952}, "third": {"900 K": -954}}, "undoped_conductivity_over_relaxation_time_1e18_per_ohm_m_s": {"900 K": 0.00012}, "undoped_conductivity_over_relaxation_time_by_axis_1e18_per_ohm_m_s": {"best conducting": {"900 K": 0.00015}, "second": {"900 K": 0.00012}, "third": {"900 K": 0.0001}}, "undoped_carriers_of_each_sign_per_cm3": {"900 K": 2200000000000000.0}, "fermi_level_below_the_valence_band_top_eV": {"300 K": [-0.14, -0.08, -0.02, 0.05], "600 K": [-0.37, -0.25, -0.13, 0.0], "900 K": [-0.61, -0.43, -0.25, -0.06]}, "conductivity_mass_in_electron_masses": {"300 K": [4.4, 4.4, 4.7, 6.6], "600 K": [9.1, 9.1, 9.3, 11], "900 K": [14, 14, 14, 15]}, "seebeck_mass_in_electron_masses": {"300 K": [4.2, 4.2, 4.3, 4.6], "600 K": [4.6, 4.6, 4.6, 4.5], "900 K": [4.5, 4.5, 4.5, 4.4]}, "highest_power_factor_over_relaxation_time_1e10_W_per_m_K2_s": {"300 K": 7.1, "600 K": 9.6, "900 K": 10}, "doping_at_that_power_factor_per_cm3": {"300 K": 5e+20, "600 K": 1e+21, "900 K": 1e+21}, "seebeck_coefficient_at_that_power_factor_microvolt_per_K": {"300 K": 170, "600 K": 192, "900 K": 237}, "gap_of_these_bands_eV": 1.84}, "structure": {"cell": {"a": 9.232, "b": 6.027, "c": 11.107, "beta": 116.35}, "sites": [["Ca", "4e", 0.0476, 0.0766, 0.3793], ["Ca", "4e", 0.155, 0.0837, 0.1547], ["Ca", "4e", 0.3533, 0.656, 0.2303], ["Ca", "4e", 0.4222, 0.2443, 0.4557], ["Ge", "4e", 0.2304, 0.6405, 0.4473], ["N", "4e", 0.0884, 0.7466, 0.5144], ["N", "4e", 0.1643, 0.0846, 0.8135], ["N", "4e", 0.3024, 0.612, 0.8839], ["N", "4e", 0.4036, 0.5188, 0.6096]], "relaxed_in": "r²SCAN", "starting_structure": "a measured one from the Crystallography Open Database"}, "ground_state": {"method": "r²SCAN", "program": "dft", "energy_above_hull_meV_per_atom": 0, "magnetic_order": "none"}, "notes_on_the_results": {"notes": ["The bands have a gap of 1.84 eV, against a gap of 1.84 eV without spin–orbit coupling.", "Within 0.3 eV of their top, the valence bands have maxima at Γ (one valley), at Γ (one valley, 0.05 eV lower), at the zone-boundary point k = (0, 0.5, 0) (one valley, 0.11 eV lower), at Γ (one valley, 0.14 eV lower) and further off at other points. Here k is in the reciprocal axes of the conventional cell. Valleys with a barrier of under 15 meV between them count as one. Where two bands cross, the interpolation can make the crossing look like a valley.", "The sums count the calculated bands' states within 1.2 eV of the band edges, with BoltzTraP2's limit on the Fermi function's argument (fd._FD_XMAX) set to 60. For the second set, our script finds the mean squared velocity at each energy in bins of 0.005 meV, on up to eight randomly shifted k-meshes.", "BoltzTraP2 interpolated the bands from 306 k-points that symmetry leaves distinct, and misses further points near the edges by about 1 meV. The crystal's lattice planes lie up to 10.0 Å apart, so each k-point near a band edge was put on a line of 12 across the zone, at right angles to those planes. As a check, the sums were repeated with lines of half as many, and with a Fourier series that is smoother from one line to the next, each time with other random shifts. That changes the given tables of Seebeck coefficients and conductivities by 5% or less, with a coefficient's size taken as at least 86 μV/K and at most 500.", "At 900 K and light doping, the undoped crystal's own electrons and holes shrink the second set's values. Those values then hang on the gap.", "The undoped values hang on the gap, and the coefficient above all on the assumption that electrons and holes have the same relaxation time. At 900 K they hold only for a perfect crystal, since a real one's defects can outnumber so few carriers. At 300 and 600 K so few carriers cross the gap that they aren't given.", "The highest power factor is sought among the dopings of 10¹⁷ to 10²¹ per cm³ that give the coefficient the carriers' own sign, and leave the Fermi level within 0.5 eV of the gap. At 600 and 900 K it is still rising at one of those limits."]}, "run_times": {"this_property": ["r²SCAN+SOC single point with band energies, 3 runs (36 atoms, 16 k-points): from 56 s (bands at 26 k-points) to 2.0 min (bands at 61 k-points) on 16 vCPUs (AMD EPYC), summing to 4.4 min.", "r²SCAN+SOC single point with band energies, 2 runs (36 atoms, 16 k-points, bands at 107 k-points): 3.3 to 3.8 min each on 16 vCPUs (Intel Xeon).", "BoltzTraP2, band interpolation and Boltzmann transport, 3 runs (36 atoms, 29 bands): from 22 s (222 irreducible k-points) to 28 s (306 irreducible k-points) on 4 vCPUs, summing to 75 s.", "BoltzTraP2, band interpolation and search for valleys (36 atoms, 29 bands, 98 irreducible k-points): 2 s on 4 vCPUs (Intel Xeon).", "Together these used 3.2 vCPU-hours."]}}